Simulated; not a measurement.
{"property": "adsorption energy beyond DFT", "adsorbate": "H2S", "adsorbate_name": "hydrogen sulfide", "adsorbate_formula": "H2S", "surface": "bare monoclinic HfO₂(-111)", "series": ["Adsorption of the hydrides of Si, P, S and Cl on bare monoclinic HfO₂(-111), changing the element", "Adsorption of the hydrides of group 16 on bare monoclinic HfO₂(-111), changing the element", "Adsorption of H2S and the thiols, RSH, on bare monoclinic HfO₂(-111), changing the group R", "Adsorption of H2S on bare oxides, changing the oxide", "Adsorption of H2S on bare HfO₂, changing its form and face", "Adsorption of H2S on monoclinic HfO₂(-111), changing how the surface is ended"], "definition": "The energy of the slab with one adsorbate, less those of the relaxed clean slab and the free adsorbate, so that a negative one means binding. It has no zero-point, thermal or spin–orbit term.", "slab": "The slab was cut from the bulk crystal, with 3 trilayers, of which the lowest is held. Its back is bare and relaxed. Its cell has 72 O and 36 Hf, and one adsorbate on one side, which is 0.76 per nm².", "structures": "A value beyond DFT is from single points in our DFT code on r²SCAN+rVV10's lattice and structures, and not at its own minimum. The structure with the adsorbate is the lowest found in which it stays whole, from poses that learned potentials proposed. Its S is bonded to 1 Hf of the surface. It donates 1 hydrogen bond.", "methods": {"RPA": "Exact exchange and the RPA's correlation on PBEsol's orbitals, with PAW, cutoffs of 570 eV for the orbitals and 200 eV for the response, and our DFT code's own corrections for that cutoff and for the mesh. It takes the whole slab, without spin, in a cell 22 Å high, with the Γ point, and the free adsorbate in a box. rSE adds renormalised single excitations.", "the functionals": "Plane-wave PAW DFT in our DFT code, with a dipole correction and Gaussian smearing of 0.01 eV, extrapolated to none. r²SCAN+rVV10 relaxed the slabs at a cutoff of 570 eV with the Γ point. rev-vdW-DF2, RPBE-D3, HSE06-D3 and ωB97M-V are self-consistent single points on those structures, at 510 eV (570 for ωB97M-V). D3 is the dftd3 library's, with zero damping for RPBE and Becke–Johnson damping for HSE06. VASP 6.6.1 repeated the main single points at 600 eV, from two starts of the spins and with a free moment. The free adsorbate is in a box, at Γ. Our DFT code's cutoffs are the middle of a smooth edge, and its single points have its search for lower electronic states. The slab's runs have no spin, and that with the adsorbate was tested for a magnetic state."}, "known_errors": {"beyond DFT": "This sort of face and adsorbate is unchecked against measurements. Against 13 measured energies of small molecules on bare TiO₂, RPA+rSE erred by 0.23 eV (29%) on average, nearly all by binding too strongly, which missed our marks; RPA erred by 0.06 eV (8%) on average, which met our marks; r²SCAN+rVV10 erred by 0.14 eV (18%) in the same cases. rSE can overshoot in bonds to a metal with an empty d shell. In 76 adsorptions on covalent faces, mostly weak ones (with a median of 0.4 eV), correcting a cluster to CCSD(T) moved RPA+rSE by 0.03 eV (6%) on average, and the RPA alone lay 0.09 eV (17%) from the result. In tests of convergence alone, a finer mesh or a higher response cutoff moved the RPA by 0.01 eV (1%) on average.", "the functionals": "Against 25 measured energies of small molecules on bare MgO, TiO₂ and ZnO, r²SCAN+rVV10 passed our check. It missed them by 0.12 eV on average (20% of their mean), always binding too strongly, and changes between like cases by 0.08 eV (23%). The other methods' errors in the energies were 9% in rev-vdW-DF2, 17% in RPBE-D3, 24% in HSE06-D3 and 19% in ωB97M-V. None of those adsorbates had S, so this case counts as unchecked. In 76 adsorptions of molecules on silicon and, less often, its oxide and nitride, mostly weak ones, the mean differences from our values corrected to CCSD(T) were 8% (0.05 eV) for r²SCAN+rVV10, 10% for rev-vdW-DF2, 12% for ωB97M-V, 15% for RPBE-D3 and 17% for HSE06-D3. In 70 random cases, two searches that were at least as thorough as this one differed by over 0.05 eV in five (by up to 1.2 eV, or about 50%), and in a sixth only one of them found a minimum with the molecule whole. So a lower structure is missed in a few per cent or more. In 25 cases, 1.3 to 2 times the area moved the energy by 0.02 eV on average (1%), and 0.19 at most. In 27 cases on nine crystalline faces, a slab half as thick again moved it by 0.01 eV on average (1%) and 0.08 at most, but on rutile TiO₂(110) the thickness moved it by up to 0.3 eV (12%)."}, "notes": ["In r²SCAN+rVV10 the search also met a lower product of a reaction, so the whole adsorbate is at best metastable."], "adsorption_energy_eV": {"RPA+rSE": -0.89, "RPA": -0.73, "r²SCAN+rVV10": -0.9, "rev-vdW-DF2": -0.8, "RPBE-D3": -0.73, "HSE06-D3": -0.94, "ωB97M-V": -0.85}, "agreement": "All the methods agree on the sign.", "parts_of_RPA+rSE_eV": {"without_correlation": 0.09, "RPA_correlation": -0.82, "single_excitations": -0.16}, "structure": {"about": "In Å, from the slab's nearest atom, with z along the outward normal.", "cell_ang": [[11.87, 0.0, 0.0], [-4.945, 11.033, 0.0], [0.0, 0.0, 26.0]], "adsorbate": ["S -1.44 -2.33 1.57", "H -0.39 -3.13 1.86", "H -0.67 -1.31 1.03"], "nearest_atoms_of_the_slab": ["O 0.00 0.00 0.00", "O -2.70 -0.83 -0.56", "O -0.06 -2.40 -1.29", "Hf -2.08 -2.97 -1.08", "Hf -1.48 0.97 -0.94", "Hf 1.14 -0.74 -1.48", "O -0.83 -4.72 -0.92", "O -3.28 -4.55 -0.46", "Hf 1.07 -4.19 -1.48", "O -0.51 0.26 -2.51"]}, "run_times": ["the RPA on PBEsol's orbitals, in our DFT code, 3 runs (3 to 111 atoms): 19 to 72 s each on one H200."]}